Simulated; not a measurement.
{"formula": "V2WRu3", "space_group": "P4/mmm", "property": "plasma frequency and Fermi velocity", "method": {"name": "r²SCAN", "program": "The DFT code and BoltzTraP2 26.3.1", "known_error": "In our tests on 28 metals, its plasma frequencies missed the measured ones by 13% in the median and were mostly too high, most of all in the magnets Fe and FeSn, at 1.7 and 2.6 times the measured."}, "notes": ["BoltzTraP2 interpolated the bands from 588 irreducible k-points. The sums over the Fermi surface are at 300 K, without spin–orbit coupling. The plasma frequency is Drude's, unscreened. All electrons are taken to have one mean free path λ, which isn't calculated. Correlations that make electrons heavier are left out.", "These are the figures of the magnetic order that is given, and can change much with that order."], "caution": "The crystal's structure or ground state is in some doubt; see the notes after the results.", "values": {"plasma_frequency_eV": 4.64, "rms_fermi_velocity_1e5_m_per_s": 3.75, "resistivity_times_mean_free_path_1e-16_ohm_m2": 9.88, "lowest_plasma_frequency_eV": 2.41, "highest_plasma_frequency_eV": 5.42, "resistivity_times_mean_free_path_along_best_axis_1e-16_ohm_m2": 7.34, "resistivity_times_mean_free_path_along_worst_axis_1e-16_ohm_m2": 32.2}, "structure": {"cell": {"a": 2.891, "c": 9.925}, "sites": [["V", "2g", 0, 0, 0.3407], ["W", "1a", 0, 0, 0], ["Ru", "1d", 0.5, 0.5, 0.5], ["Ru", "2h", 0.5, 0.5, 0.1935]], "relaxed_in": "r²SCAN", "starting_structure": "a calculated one from the Alexandria database"}, "ground_state": {"method": "r²SCAN", "program": "dft", "energy_above_hull_meV_per_atom": 83, "magnetic_order": "antiferromagnetic", "kind_of_order_is_decided_in_this_method": false}, "notes_on_the_results": {"notes": ["The plasma frequency is 5.42 eV in the ab plane and 2.41 along c, with a root mean square of 4.64. On their own k-mesh, these sums have 0.81 states per eV and atom at the Fermi level.", "The resistivity times λ is 7.34 × 10⁻¹⁶ Ω m² in the ab plane and 32.2 along c, with a harmonic mean of 9.88.", "The remaining notes are on the crystal's structure and ground state.", "The magnetic order is undecided, since the lowest states are too close to rank with confidence. DFT often gives a metal weak moments that the real one lacks, so this one's may not be real."]}, "run_times": {"this_property": ["r²SCAN single point with band energies (6 atoms, 1,152 k-points, bands at 98 k-points, spin-polarised): 36 s on 4 vCPUs (AMD EPYC).", "r²SCAN single point with band energies, 4 runs (6 atoms, 1,152 k-points, spin-polarised): from 16 s (bands at 243 k-points) to 26 s (bands at 588 k-points) on 16 vCPUs (AMD EPYC), summing to 84 s.", "BoltzTraP2, band interpolation and Boltzmann transport, 3 runs (6 atoms, 22 bands): from 14 s (98 irreducible k-points) to 22 s (588 irreducible k-points) on 4 vCPUs (Intel Xeon), summing to 53 s.", "Together these used 28 vCPU-minutes."]}}